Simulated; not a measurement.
{"formula": "YHf2Ga4", "space_group": "I4/mmm", "property": "orbital make-up of the electronic states", "method": {"name": "r²SCAN, with Löwdin's projections of the states", "program": "our DFT code", "known_error": "In our tests on 61 crystals, our DFT code and VASP agreed within 0.05 eV on a centre and 1 point on a share nine times in ten, but another choice of orbitals often changes a share by 10 to 60% of itself, and typically moves a centre by 0.1 eV, or by 0.3 for an early metal's d and 0.7 for a metal's p."}, "notes": ["Our DFT code projects the states on free atoms' orbitals, made orthogonal by Löwdin's method, and our own script averages over energy, so counts and shares are approximate.", "A shell's centre is the mean energy of the middle 80% of its filled states, over all its element's atoms, and its marks are the means around their 10% and 90% points. Its count includes its share of the bonds, so a formally empty shell has one too.", "Energies are from the Fermi level, and states are counted down to −17 eV. A shell may have gaps between its marks, so its centre is a mean and needn't be a level. Weight in a distant band can pull a mark far out, and the centre too.", "Densities of states are of both spins, and are converged to about 5%, except beside narrow peaks and in dips. Those at the Fermi level are averaged over about 0.1 eV, so beside a steep edge they take in its tail.", "The rest of the states lies in shells that aren't named, such as most elements' outer s, or in no orbital, as between the atoms. Most metals' empty p shells aren't projected on, so their neighbours' counts and shares take in part of that weight.", "The d shell of Y is wide enough to take in part of the neighbours' states, so its weight in the filled states and at the Fermi level can be too high.", "These states are calculated without spin–orbit coupling, which would split Hf 5d."], "structure": {"cell": {"a": 6.815, "c": 5.838}, "sites": [["Y", "2a", 0, 0, 0], ["Hf", "4d", 0, 0.5, 0.25], ["Ga", "8h", 0.3067, 0.3067, 0]], "relaxed_in": "r²SCAN", "starting_structure": "a calculated one from the Alexandria database"}, "values": {"filled_shells": {"Y 4d": {"electrons_per_atom": 2.1, "centre_eV": -1.92, "lower_mark_eV": -6.7, "upper_mark_eV": -0.2}, "Hf 5d": {"electrons_per_atom": 3.1, "centre_eV": -2.02, "lower_mark_eV": -5.9, "upper_mark_eV": -0.2}, "Ga 4s": {"electrons_per_atom": 1.0, "centre_eV": -6.72, "lower_mark_eV": -9.2, "upper_mark_eV": -3.0}, "Ga 4p": {"electrons_per_atom": 2.2, "centre_eV": -2.92, "lower_mark_eV": -7.2, "upper_mark_eV": -0.7}}, "states_at_the_fermi_level_per_eV_per_atom": 0.57, "mean_states_per_eV_per_atom_in_ranges_from_the_fermi_level": {"−1.5 to 0 eV": 0.61, "−0.3 to 0 eV": 0.76, "0 to 0.3 eV": 0.57, "0 to 1.5 eV": 0.41}, "shares_at_the_fermi_level_percent": {"Hf 5d": 56, "Ga 4p": 22, "Y 4d": 17, "Ga 4s": 1, "the rest": 4}, "states_at_the_fermi_level_per_eV_per_atom_of_its_element": {"Y 4d": 0.68, "Hf 5d": 1.11, "Ga 4s": 0.014, "Ga 4p": 0.22}}, "ground_state": {"method": "r²SCAN", "program": "our DFT code", "energy_above_hull_meV_per_atom": 116, "magnetic_order": "none"}, "notes_on_the_results": {"notes": ["Within 1.5 eV of the Fermi level the density of states, per eV and atom and averaged over about 0.1 eV, is highest (0.91) at −0.30 eV. It stays above half of that from −1.03 to +0.38 eV. Within 1.5 eV of the Fermi level it is lowest (0.31) at +1.20 eV."]}, "run_times": {"this_property": ["Our DFT code, r²SCAN single point with density of states (7 atoms, 8×8×8 k-mesh, 15×15×15 k-mesh for the density of states): 21 s on 16 vCPUs (Intel Xeon)."]}}